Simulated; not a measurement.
{"formula": "Hg3GaBr", "space_group": "C2", "property": "electric field gradients and quadrupole couplings", "method": {"name": "r²SCAN+rVV10", "program": "dft", "known_error": "These runs use's own PAW data, which differ from the ground state's."}, "notes": ["The gradients are for atoms at rest. Vzz is the tensor's principal value of largest size. A coupling is the size of eQVzz/h, for the isotope's tabulated quadrupole moment Q (Stone, IAEA, INDC(NDS)-0833, 2021). A site's number counts its element's sites in the structure's order.", "Spin–orbit coupling is left out, which can move the gradients at and beside Hg. In our tests it moved some heavy elements' by next to nothing, and Bi's in Bi₂Se₃ by over half."], "caution": "Some of these results are doubtful; see the notes after them.", "values": {"sites": {"Hg1": {"Vzz_1e21_V_per_m2": -36.5, "asymmetry": 0.1, "Vzz_axis": "towards a neighbouring Ga", "isotope": "201Hg", "quadrupole_coupling_size_MHz": 341, "highest_NQR_line_MHz": 171}, "Hg2": {"Vzz_1e21_V_per_m2": -39.5, "asymmetry": 0.07, "Vzz_axis": "along its bonds to Ga and Hg", "isotope": "201Hg", "quadrupole_coupling_size_MHz": 370, "highest_NQR_line_MHz": 185}, "Hg3": {"Vzz_1e21_V_per_m2": 19.4, "asymmetry": 0.55, "Vzz_axis": "at 90° to its shortest bond (to Ga)", "isotope": "201Hg", "quadrupole_coupling_size_MHz": 181, "highest_NQR_line_MHz": 95.2}, "Ga": {"Vzz_1e21_V_per_m2": -8.23, "asymmetry": 0.5, "isotope": "69Ga", "quadrupole_coupling_size_MHz": 34.0, "highest_NQR_line_MHz": 17.7}, "Br": {"Vzz_1e21_V_per_m2": 19.8, "asymmetry": 0.37, "isotope": "79Br", "quadrupole_coupling_size_MHz": 148, "highest_NQR_line_MHz": 75.7}}}, "structure": {"cell": {"a": 11.239, "b": 8.429, "c": 5.618, "beta": 89.27}, "sites": [["Hg", "4c", -0.0884, 0, 0.3144], ["Hg", "4c", -0.0855, 0.5834, 0.3175], ["Hg", "4c", 0.1574, 0.8035, 0.2585], ["Ga", "4c", 0.2654, 0.5821, 0.9739], ["Br", "4c", 0.1174, 0.2937, 0.2558]], "relaxed_in": "r²SCAN+rVV10", "starting_structure": "a calculated one from the Alexandria database"}, "ground_state": {"method": "r²SCAN+rVV10", "program": "dft", "energy_above_hull_meV_per_atom": 69, "magnetic_order": "none"}, "notes_on_the_results": {"notes": ["At Ga and Br, a coarser mesh of k-points may change the gradient by up to a quarter, or by 0.04 × 10²¹ V/m² where it is small.", "We haven't compared a gradient at Hg1, Hg2 and Hg3 with measurement, so the known error doesn't cover it.", "The remaining notes are on the crystal's structure and ground state.", "The crystal's relaxation moved far from the starting structure."]}, "run_times": {"this_property": ["r²SCAN+rVV10 single point with electric field gradients (10 atoms, 1,536 k-points): 2.6 min on 16 vCPUs (Intel Xeon).", "r²SCAN+rVV10 single point with electric field gradients on a coarser k-mesh as a check (10 atoms, 720 k-points): 1.9 min on 4 vCPUs (Intel Xeon).", "Together these used 49 vCPU-minutes."]}}